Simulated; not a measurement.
{"formula": "La3ZnAlS7", "space_group": "P6_3", "property": "quasiparticle band gap", "method": {"name": "G₀W₀ from r²SCAN with the DFT code's correction for the incomplete basis and the self-energy's off-diagonal terms, without phonons or spin–orbit coupling, but for the values that name the coupling", "program": "The DFT code, with the basis correction and the off-diagonal terms from", "known_error": "In our tests on 3 compounds of La or Th, G₀W₀ from r²SCAN with the basis correction and the off-diagonal terms missed 3 measured band gaps by 0.4 eV on average (by 7% in the median) and by 0.6 at worst, and was always too wide. Spin–orbit coupling was included in those tests."}, "notes": ["For the gap with spin–orbit coupling, each band edge is moved as the coupling moves it in r²SCAN.", "Excitons absorb light below this gap: by some tens of meV in a covalent semiconductor, by up to several tenths of an eV in an oxide, and by 1 to 4 eV where molecular ions or separate groups, such as NO₂⁻ or VO₄³⁻, hold them.", "Coordinates of k are in the reciprocal axes of the conventional cell."], "caution": "The crystal's structure or ground state is in some doubt; see the notes after the results.", "values": {"band_gap_eV": 3.71, "gap_type": "indirect", "valence_top_at": "Γ", "conduction_bottom_at": "near k = (0.33, 0.33, 0.14)", "least_direct_gap_eV": 3.91, "least_direct_gap_at": "near k = (0, 0, 0.19)", "numerical_error_eV": 0.28, "quasiparticle_weight_at_valence_top": 0.77, "quasiparticle_weight_at_conduction_bottom": 0.79, "gap_between_the_same_states_in_r²SCAN_eV": 2.74, "gap_between_the_same_states_with_bare_exchange_eV": 10.2, "band_gap_with_spin_orbit_eV": 3.66, "least_direct_gap_with_spin_orbit_eV": 3.86}, "structure": {"cell": {"a": 10.277, "c": 6.118}, "sites": [["La", "6c", 0.1377, 0.3752, 0], ["Zn", "2a", 0, 0, 0.0635], ["Al", "2b", "1/3", "2/3", 0.4189], ["S", "2b", "1/3", "2/3", 0.7827], ["S", "6c", 0.0927, 0.2486, 0.5334], ["S", "6c", 0.1037, 0.5831, 0.2723]], "relaxed_in": "r²SCAN", "starting_structure": "a calculated one from the Materials Project"}, "ground_state": {"method": "r²SCAN", "program": "dft", "energy_above_hull_meV_per_atom": 7, "band_gap_eV": 2.72, "magnetic_order": "none"}, "notes_on_the_results": {"notes": ["On 48 k-points, with the screening and the empty bands cut off at 100 eV, G₀W₀'s gap is an unconverged 3.82 eV between the two states that form the edges with the basis correction, but before the bands mix. Extrapolating the mesh, from 16 and 48 points, changes that by 0.00 eV. The DFT code's own correction for the incomplete basis, taken from two further runs on 16 k-points, one without it and one with it and with the program's own choice of bands and screening cutoff, changes it by +0.11 eV. The self-energy's off-diagonal terms, which let the bands mix, are from one more run on that mesh, with more bands, and change the gap by −0.22 eV. An edge lies between the mesh's points, where the correction is interpolated. The numerical error is about ±0.28 eV, mostly from the basis. The basis's share of that error isn't measured for this crystal, but is taken as 40% of the correction, and at least 0.25 eV. That of the mixing is taken as 1% of the gap.", "r²SCAN can mix the empty f levels of La with the d levels, which the off-diagonal terms can undo.", "The weights Z, the gaps between the same states and any remark on the bands' order are for the states before they mix.", "The compact d and f levels of La and Zn converge very slowly with the basis in GW, so where they form a band edge, the gap rests on the DFT code's correction for that basis, and may be off by a few tenths of an eV. Its accuracy isn't established for Zn, where the error may be larger.", "The quasiparticle equation is linearised, but for the off-diagonal terms' effect, which is the difference between its roots with and without them. The weights Z are from the runs without the basis correction.", "The DFT code gives the quasiparticle levels and their correction for the basis, and our own scripts extrapolate them in k-points and interpolate them onto a denser mesh of k-points.", "The remaining notes are on the crystal's structure and ground state.", "The crystal's relaxation moved far from the starting structure."]}, "run_times": {"this_property": ["G₀W₀@r²SCAN quasiparticle energies with their ground state, 2 runs (24 atoms, 1,361 bands, 100 eV screening cutoff): 64 s (2×2×2 k-mesh) and 7.1 min (16 k-points) on 16 vCPUs (Intel Xeon).", "G₀W₀@r²SCAN quasiparticle energies with their ground state (24 atoms, 48 k-points, 1,361 bands, 100 eV screening cutoff): 15 min on 60 vCPUs (Intel Xeon).", "r²SCAN single point with band energies, 3 runs (24 atoms, 36 k-points): from 26 s (bands at 2 k-points) to 36 s (bands at 6 k-points) on 4 vCPUs (Intel Xeon), summing to 92 s.", "G₀W₀@r²SCAN quasiparticle energies without the basis correction, with their ground state (24 atoms, 16 k-points, 1,361 bands, 100 eV screening cutoff): 7.5 min on 16 vCPUs (Intel Xeon).", "G₀W₀@r²SCAN quasiparticle energies with the basis correction, with their ground state (24 atoms, 16 k-points, 871 bands, 100 eV screening cutoff): 5.9 min on 16 vCPUs (Intel Xeon).", "G₀W₀@r²SCAN quasiparticle energies with the basis correction and off-diagonal terms, with their ground state (24 atoms, 16 k-points, 1,017 bands, 100 eV screening cutoff): 15 min on 16 vCPUs (Intel Xeon).", "r²SCAN+SOC single point with band energies (24 atoms, 36 k-points, with a search for the band edges over many further k-points): 70 s on 16 vCPUs (Intel Xeon).", "Together these used 25 vCPU-hours."]}}